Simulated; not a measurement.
{"property": "binding of a point defect to a dislocation", "host": "ZnTe", "host_structure": "zinc-blende", "dislocation": "30° Shockley partial", "burgers_vector": "1/6⟨112⟩, 2.50 Å long", "line": "⟨110⟩", "glide_plane": "{111}", "core": "Zn core", "form": "glide set, unreconstructed", "defect": "Ga in place of Zn", "series": ["Substitutes for Zn, and its vacancy, at the 30° Shockley partial (Zn core) in ZnTe, by defect", "Ga in place of Zn at the dislocations of ZnTe, by dislocation"], "definition": "The defect's energy in the perfect crystal less that at its best place found at the core, each over the same cell without it, so that a positive value means attraction. The defect is defined by the atoms added and removed, and may take any shape. The main value has the Fermi level at the middle of each method's own gap, and on each side the charge that HSE06 makes stable there, among those found. The cores' own bands keep their filling.", "cell": "A periodic cell of 576 atoms, 17.3 Å long along the line, has two straight dislocations of opposite sign, joined by a ribbon of intrinsic stacking fault. Each lies 21 Å from the nearest other, and the cell was strained to cancel its mean stress, except along the line. The two cores are chemically unlike, and can carry opposite charges, which shifts each one's electrostatic potential. One dislocation takes the defect.", "method": "Plane-wave PAW DFT in our DFT code, at 0 K, with no vibrations or spin–orbit coupling. Every run has a cutoff of 330 eV (the middle of its fade, and below the program's default for many elements), with our DFT code's larger frozen core for Te, and Gaussian smearing of 0.01 eV. r²SCAN relaxed the structures, at its own lattice. The values in HSE06 and a dielectric-dependent r²SCAN hybrid (12.7% exact exchange, which is 1/ε∞ in r²SCAN) are single points on those. Each supercell's energy follows our DFT code's search for lower electronic states, magnetic ones included. The reference is a perfect supercell of 576 atoms with the same length along the line. Forces are under 0.02 eV/Å, at the k-point (¼, ¼, ¼). Charged cells have Kumagai and Oba's correction, with r²SCAN's static permittivity (a mean of 10.5), and the two cells are aligned by the potential at the atoms farthest from the cores. A charge counts only where our own test finds its carriers bound to the defect, and not spread through the cell or along a core. A carrier that only a hybrid's own relaxation would trap is missed.", "search": "At the core the learned potential PET-MAD made 56 relaxations, from unlike sites and from random leaps. At each charge of the main search another learned potential relaxed 34 starts. DFT relaxed 26 structures: the lowest of those and some sites picked for their strain or bonding, and at other charges its own lowest and some with a bond opened, and some for their likeness to the crystal's best. The perfect crystal was searched likewise, with 10 in DFT.", "known_errors": "This kind of calculation missed its small check against measurements. In Si, r²SCAN binds neutral O 44% and neutral B 90% more strongly than measured, and neutral Au 53% more weakly, though measurements average over sites. A weaker check of sites, mostly against images of nitride alloys, passed with 9 of 10: in eight cases in GaN, AlN and diamond (four from one experiment) r²SCAN puts the solute on the observed side of the core, as its size alone would, and in GaN it picks the dislocation that gathers more Al, but not the one that gathers more Mg. Binding energies in other hosts, and the charge levels, are unchecked. In 15 repeats, a cell with 1.8 times the atoms changed r²SCAN's binding by 0.025 eV (3%) on average, and by up to 0.08 eV (20%) for a charged dopant in GaAs. In 5, a longer line changed it by 0.016 eV (1%) on average. In 29 random cases, two searches from different seeds, one twice as wide and neither with exchanges of atoms, gave main values within 0.05 eV in 25. For a vacancy and an interstitial in SiC they differed by 0.6 and 0.7 eV (19 and 66%). In 6 cases the energy at some charge differed by over 0.1 eV, so the other charges and the levels are less sure. On 67 bindings in 14 semiconductors, r²SCAN in VASP differed by 0.024 eV (2%) on average, and at most by 0.18 eV (43%), for Cu in InP. That leaves out five in which VASP ended in another spin state, and those in which it gave no value. In 58 tests of r²SCAN, PBEsol and RPBE on small cells, these settings gave forces within 0.5% of those at 600 eV with the default cores.", "doubts": ["A charged defect's binding here includes the electrostatic potential of a charged line, which depends on the distance to the other core, and in a real crystal on its screening."], "charge": {"at_the_core": -1, "in_the_perfect_crystal": 1}, "binding_energy_eV": {"r²SCAN": 0.95, "HSE06": 0.76, "dielectric-dependent r²SCAN hybrid": 0.92}, "agreement": "All find attraction. They span 0.19 eV, or 22% of their mean size.", "by_charge": {"+1": {"r²SCAN at the core": "4 Te at 2.62–2.66 Å, 0.0 μB", "r²SCAN in the perfect crystal": "4 Te at 2.65 Å, 0.0 μB", "binding_eV": {"r²SCAN": -0.18, "HSE06": -0.19}}, "0": {"r²SCAN at the core": "4 Te at 2.73–2.95 Å, 1.0 μB, and metastable, as freeing carriers to a band gains 0.46 eV", "r²SCAN in the perfect crystal": "4 Te at 2.78 Å, 1.0 μB"}, "−1": {"r²SCAN at the core": "1 Zn + 3 Te at 2.46–2.80 Å, 0.0 μB", "r²SCAN in the perfect crystal": "6 Te + 3 Zn at 2.84–3.53 Å, 0.0 μB", "binding_eV": {"r²SCAN": 2.13, "HSE06": 2.12}}, "−2": {"r²SCAN at the core": "1 Zn + 3 Te at 2.46–2.79 Å, 1.0 μB, but not stable while the clean core is neutral, so the core itself may hold these carriers", "r²SCAN in the perfect crystal": "not calculated"}, "−3": {"r²SCAN at the core": "1 Zn + 3 Te at 2.45–2.79 Å, 0.0 μB, but not stable while the clean core is neutral, so the core itself may hold these carriers", "r²SCAN in the perfect crystal": "leaves electrons in a band"}}, "charge_levels": {"about": "Transitions between the charges that count, in eV above the perfect crystal's valence edge, so with no shallow, hydrogen-like ones. HSE06 has only the charges that r²SCAN makes stable, or nearly so, in or near its gap, at the core or in the crystal. The core's are given only within the window in which the clean core stays neutral, as judged by the clean array's bands and by opening or forming a bond to trap two carriers, with like trials of one.", "r²SCAN": {"crystal's_gap": 1.8, "in_the_perfect_crystal": {"+1/−1": 1.49}, "window": [0.44, 1.04], "at_the_core": "none found", "binding_eV_with_the_Fermi_level_at_the_window's_ends": [0.03, 1.23]}, "HSE06": {"crystal's_gap": 2.24, "in_the_perfect_crystal": {"+1/−1": 1.8}, "window": [0.5, 1.39], "at_the_core": {"+1/−1": 0.65}, "binding_eV_with_the_Fermi_level_at_the_window's_ends": [-0.19, 1.3]}}, "by_place": {"about": "r²SCAN's binding at each unlike place that it relaxed, with the charge +1 there and in the perfect crystal. It leaves out 1 where the defect didn't hold that charge or the other dislocation changed, which may be lower.", "columns": ["x from the core's middle (Å)", "y", "the clean site's volume (% over the crystal's)", "nearest atoms", "binding (eV)"], "rows": [[-10.7, -10.7, 0.0, "4 Te at 2.65 Å", 0.0, "between the dislocations"], [-5.0, 3.4, -1.3, "4 Te at 2.62–2.66 Å", -0.18], [2.5, 3.5, -2.4, "4 Te at 2.62–2.67 Å", -0.24], [-1.3, 3.6, -2.4, "4 Te at 2.61–2.67 Å", -0.29], [-2.0, -3.7, 3.3, "4 Te at 2.63–2.71 Å", -0.34], [1.9, -3.7, 4.2, "4 Te at 2.65–2.71 Å", -0.35], [3.5, -0.1, -1.1, "4 Te at 2.62–2.71 Å", -0.38], [0.0, 0.2, 14.9, "3 Te at 2.56 Å", -0.73]]}, "structures_in_r²SCAN": {"about": "Of the main states. Atoms are given in Å from the guest, with z along the line, and at the core y normal to {111}. The crystal's nearest neighbours are 2.65 Å apart. A Löwdin charge depends on its basis, and suits only a comparison of the two places.", "clean_core": {"period_ang": 4.32, "in_8.65_ang_of_line": {"rings_of_3_4_5_or_7_atoms": {}, "atoms_without_their_four_usual_neighbours": {"Zn bonded to 3 Te": 2}}, "shortest_and_longest_bonds_ang": {"Zn–Te": [2.56, 2.72]}, "least_and_greatest_bond_angle_deg": [93, 125]}, "at_the_core": {"ang_from_the_core's_middle": 0.2, "side": "level with its middle", "clean_site's_Voronoi_volume_percent_over_the_crystal's": 14.9, "clean_site's_neighbours": {"Te": 3}, "electron's_potential_energy_at_the_clean_site_over_the_far_atoms'_eV": -0.73, "nearest_atoms": "1 Zn + 3 Te at 2.46–2.80 Å", "ang_off_its_site": 1.1, "host_atoms_that_moved_over_0.3_bonds": 0, "Lowdin_charge_e": -0.49, "moment_added_to_the_cell_muB": 0.0, "charge_correction_eV": 0.07, "atoms": ["Ga 0.00 0.00 0.00", "Zn -0.10 -0.01 -2.46", "Te 2.30 -1.22 0.67", "Te 0.01 2.48 1.13", "Te -2.08 -1.10 1.52", "Zn -3.54 -0.32 -0.61", "Zn -1.25 3.42 -0.99", "Zn 3.48 -0.34 -1.55", "Te -2.37 -1.21 -2.81", "Te -0.05 2.52 -3.17", "Zn 2.49 3.33 0.89", "Zn 1.96 -3.86 0.23", "Te 2.04 -1.14 -3.67", "Te -3.66 2.35 -0.81", "Te 3.65 2.33 -1.28", "Zn 3.52 -0.23 2.82", "Zn -1.94 -3.76 1.87", "Te -0.59 -4.62 -0.21"]}, "in_the_perfect_crystal": {"nearest_atoms": "4 Te at 2.65 Å", "ang_off_its_site": 0.0, "host_atoms_that_moved_over_0.3_bonds": 0, "Lowdin_charge_e": -0.01, "moment_added_to_the_cell_muB": 0.0, "charge_correction_eV": 0.07, "atoms": ["Ga 0.00 0.00 0.00", "Te 0.00 2.65 0.00", "Te -2.50 -0.88 0.00", "Te 1.25 -0.88 2.17", "Te 1.25 -0.88 -2.17", "Zn 3.79 0.02 -2.15", "Zn 3.79 0.02 2.15", "Zn -1.27 3.53 2.21", "Zn -1.27 3.53 -2.21", "Zn -2.48 -3.58 0.00", "Zn 1.24 -3.58 -2.15", "Zn -3.76 0.02 2.21", "Zn 1.24 -3.58 2.15", "Zn 2.55 3.53 0.00", "Zn -3.76 0.02 -2.21", "Zn -0.03 0.02 -4.36", "Zn -0.03 0.02 4.36"]}}, "run_times": ["r²SCAN relaxation of the host alone in the dipole's cell, with a search for lower electronic states, in our DFT code (576 atoms): 57 s on one H100.", "a search of a defect's sites and shapes, with the learned potential PET-MAD, 2 runs (576 atoms): 221 to 231 s each on 16 vCPUs (AMD EPYC 9755).", "r²SCAN relaxation of the defect in the dipole's cell, with a search for lower electronic states, in our DFT code, 26 runs (576 atoms): 54 to 356 s each on one H100.", "relaxations with a learned potential, and not DFT, 9 runs (576 atoms): 2 to 15 s each on one shared H100.", "r²SCAN relaxation of the host after the guest has left, in the dipole's cell, with a search for lower electronic states, in our DFT code, 5 runs (576 atoms): 71 to 88 s each on one H100.", "HSE06 single point of the defect in the dipole's cell, with a search for lower electronic states, in our DFT code, 3 runs (576 atoms): 136 to 147 s each on one H100.", "HSE06 single point of the host alone in the dipole's cell, with a search for lower electronic states, in our DFT code (576 atoms): 124 s on one H100.", "r²SCAN relaxation of carriers that the clean core traps, in the dipole's cell, with a search for lower electronic states, in our DFT code, 6 runs (576 atoms): 71 to 359 s each on one H100.", "HSE06 single point of carriers that the clean core traps, in the dipole's cell, with a search for lower electronic states, in our DFT code, 3 runs (576 atoms): 129 to 148 s each on one H100.", "dielectric-dependent r²SCAN hybrid single point of the defect in the dipole's cell, with a search for lower electronic states, in our DFT code (576 atoms): 205 s on one H100.", "dielectric-dependent r²SCAN hybrid single point of the host alone in the dipole's cell, with a search for lower electronic states, in our DFT code (576 atoms): 190 s on one H100.", "r²SCAN relaxation of the host alone in the perfect supercell, with a search for lower electronic states, in our DFT code (576 atoms): 49 s on one H100.", "r²SCAN relaxation of the defect in the perfect supercell, with a search for lower electronic states, in our DFT code, 10 runs (576 atoms): 56 to 172 s each on one H100.", "HSE06 single point of the defect in the perfect supercell, with a search for lower electronic states, in our DFT code, 3 runs (576 atoms): 129 to 135 s each on one H100.", "HSE06 single point of the host alone in the perfect supercell, with a search for lower electronic states, in our DFT code (576 atoms): 127 s on one H100.", "dielectric-dependent r²SCAN hybrid single point of the defect in the perfect supercell, with a search for lower electronic states, in our DFT code (576 atoms): 179 s on one H100.", "dielectric-dependent r²SCAN hybrid single point of the host alone in the perfect supercell, with a search for lower electronic states, in our DFT code (576 atoms): 191 s on one H100."]}